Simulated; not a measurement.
{"formula": "La4AgGa", "space_group": "P4/mcc", "property": "orbital make-up of the electronic states", "method": {"name": "r²SCAN, with Löwdin's projections of the states", "program": "our DFT code", "known_error": "In our tests on 61 crystals, our DFT code and VASP agreed within 0.05 eV on a centre and 1 point on a share nine times in ten, but another choice of orbitals often changes a share by 10 to 60% of itself, and typically moves a centre by 0.1 eV, or by 0.3 for an early metal's d and 0.7 for a metal's p."}, "notes": ["Our DFT code projects the states on free atoms' orbitals, made orthogonal by Löwdin's method, and our own script averages over energy, so counts and shares are approximate.", "A shell's centre is the mean energy of the middle 80% of its filled states, over all its element's atoms, and its marks are the means around their 10% and 90% points. Its count includes its share of the bonds, so a formally empty shell has one too.", "Energies are from the Fermi level, and states are counted down to −12 eV, or −17 for La 5d, Ga 4s and Ga 4p. A shell may have gaps between its marks, so its centre is a mean and needn't be a level. Weight in a distant band can pull a mark far out, and the centre too.", "Densities of states are of both spins, and are converged to about 5%, except beside narrow peaks and in dips. Those at the Fermi level are averaged over about 0.1 eV, so beside a steep edge they take in its tail.", "The rest of the states lies in shells that aren't named, such as most elements' outer s, or in no orbital, as between the atoms. Most metals' empty p shells aren't projected on, so their neighbours' counts and shares take in part of that weight.", "The d shell of La is wide enough to take in part of the neighbours' states, so its weight in the filled states and at the Fermi level can be too high.", "The f shell of La is empty in the free atom, so its count is mixed in from other states, and its weight in the filled states and at the Fermi level depends much on the projection."], "values": {"filled_shells": {"La 5d": {"electrons_per_atom": 2.3, "centre_eV": -0.93, "lower_mark_eV": -3.6, "upper_mark_eV": -0.2}, "La 4f": {"electrons_per_atom": 0.1, "centre_eV": -0.65, "lower_mark_eV": -3.1, "upper_mark_eV": -0.1}, "Ag 4d": {"electrons_per_atom": 9.8, "centre_eV": -5.06, "lower_mark_eV": -5.7, "upper_mark_eV": -4.4}, "Ga 4s": {"electrons_per_atom": 1.1, "centre_eV": -5.87, "lower_mark_eV": -7.2, "upper_mark_eV": -3.4}, "Ga 4p": {"electrons_per_atom": 2.0, "centre_eV": -1.55, "lower_mark_eV": -5.0, "upper_mark_eV": -0.4}}, "states_at_the_fermi_level_per_eV_per_atom": 1.12, "mean_states_per_eV_per_atom_in_ranges_from_the_fermi_level": {"−1.5 to 0 eV": 1.11, "−0.3 to 0 eV": 1.17, "0 to 0.3 eV": 1.22, "0 to 1.5 eV": 1.13}, "shares_at_the_fermi_level_percent": {"La 5d": 75, "La 4f": 8, "Ga 4p": 6, "Ag 4d": 1, "the rest": 11}, "states_at_the_fermi_level_per_eV_per_atom_of_its_element": {"La 5d": 1.25, "La 4f": 0.13, "Ag 4d": 0.042, "Ga 4s": 0.03, "Ga 4p": 0.38}}, "structure": {"cell": {"a": 8.035, "c": 5.567}, "sites": [["La", "8m", 0.1637, 0.3477, 0], ["Ag", "2a", 0, 0, 0.25], ["Ga", "2c", 0.5, 0.5, 0.25]], "relaxed_in": "r²SCAN", "starting_structure": "a calculated one from the Alexandria database"}, "ground_state": {"method": "r²SCAN", "program": "our DFT code", "energy_above_hull_meV_per_atom": 68, "magnetic_order": "none"}, "notes_on_the_results": {"notes": ["Within 1.5 eV of the Fermi level the density of states, per eV and atom and averaged over about 0.1 eV, is highest (1.74) at the upper end of that range. Within 1.5 eV of the Fermi level it is lowest (0.54) at −1.35 eV.", "The remaining notes are on the crystal's structure and ground state.", "Started from a learned potential's guess instead, DFT relaxes the crystal into another form, with space group P4/mcc and 32.06 Å³ per atom, which is 18 meV per atom lower, and which the energy above the hull doesn't count."]}, "run_times": {"this_property": ["Our DFT code, r²SCAN single point with density of states (12 atoms, 175 k-points, 768-point k-mesh for the density of states): 67 s on 16 vCPUs (Intel Xeon)."]}}